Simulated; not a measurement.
{"formula": "Si3N4", "space_group": "P31c", "property": "a dopant's or impurity's charge states, levels and formation energy", "of": {"defect": "Fe on Si's site", "site": ["Si", "6c", 0.082, 0.5124, 0]}, "series": ["Guests on Si's site in Si3N4 (P31c)", "Fe on Si's site in different crystals"], "results": {"r²SCAN": {"method": {"name": "r²SCAN supercell at one k-point, searched from several starting structures in PBEsol, corrected for its size, and set against HSE06's band edges", "program": "VASP 6.6.1 for the supercells and the alignment of the band edges, and our DFT code for the host's permittivities, gap in HSE06 and competing phases, with our own scripts for the search, the relaxations and the size correction", "known_error": "As it's run here, against 45 measured levels of 3d metals on a site (19 in Si or Ge), this method was 0.21 eV off on average, or 17% of the gap (101% at worst), and mostly too high, where guessing mid-gap is 24% off. Any that it didn't find in the gap (8) count as at its edge. That missed our pass mark, since it often mistook the change from one guest to another. As it's run here, 30 levels of 3d metals were 0.19 eV from measured ones on average, or 22% of their mean depth, and mostly too high. Any that it didn't find in the gap (1) count as at its edge. The tests of the method as it's run here weren't blind: the calculation, and our rules for which values count, were refined after results on those cases had been seen, though nothing was fitted to them. With earlier builds and no larger supercell, a blind test passed our mark on 28 levels of Ti to Cu, nearly all in tetrahedral semiconductors, whose depths were 0.18 eV from measured ones on average (21% of the mean depth), though both in gaps of over 3.5 eV were 0.8 eV too high. Formation energies were checked only for 8 interstitial 3d metals in Si, and were 0.43 eV (16%) from measured ones on average, and mostly too low.", "formation_energies": "They are VASP's, all lowered by 0.08 eV, which is our DFT code's difference from it on single points at a charge of −1, each with its own elements. That is because VASP's PAW files here are lighter."}, "values": {"host_band_gap_in_HSE06_eV": 6.13, "stable_charges": [2, 1, 0, -1, -2], "transition_levels": [{"charges": "+2/+1", "above_valence_band_eV": 0.05, "below_conduction_band_eV": 6.08}, {"charges": "+1/0", "above_valence_band_eV": 0.73, "below_conduction_band_eV": 5.4}, {"charges": "0/-1", "above_valence_band_eV": 1.68, "below_conduction_band_eV": 4.45}, {"charges": "-1/-2", "above_valence_band_eV": 4.33, "below_conduction_band_eV": 1.8}], "formation_energy_with_fermi_level_at_valence_band_top_eV": {"+2": 2.44, "+1": 2.49, "0": 3.21, "-1": 4.89, "-2": 9.23, "-3": 15.57, "-4": 21.85}, "formation_energy_with_fermi_level_in_mid_gap_eV": 1.83, "growth_for_these_energies": {"favours_the_defect": "most", "chemical_potentials_from_elements_at_0_K_eV": {"Fe": 0.0, "Si": -1.6}, "in_equilibrium_with": ["elemental Fe", "N₂ gas at 1000 K and 1 bar"]}, "unpaired_electrons": {"+2": 2, "+1": null, "0": 4, "-1": 5, "-2": 4}, "capture_of_a_carrier": {"charge_before": -2, "captures": "hole", "zero_phonon_line_eV": 4.33, "relaxation_energy_eV": 0.59, "mean_phonon_energy_meV": 109, "huang_rhys_factor": 5.4, "classical_barrier_to_nonradiative_capture_eV": 5.88, "emission_peak_if_radiative_eV": 3.74, "emission_width_at_300_K_eV": 0.61}, "further_charges_may_be_stable": true}, "bader_charges": {"method": "Bader's partition of r²SCAN's density in our DFT code, on VASP's structures and spins, in units of e. They are usually much smaller than formal charges.", "by_the_cell's_charge": {"+2": {"guest": 1.58, "atom_that_it_replaces": 3.21, "nearest_neighbours": [{"element": "N", "count": 4, "mean_charge": -1.76, "in_the_perfect_crystal": -2.41}]}, "+1": {"guest": 1.62, "atom_that_it_replaces": 3.21, "nearest_neighbours": [{"element": "N", "count": 4, "mean_charge": -1.89, "in_the_perfect_crystal": -2.41}]}, "0": {"guest": 1.62, "atom_that_it_replaces": 3.21, "nearest_neighbours": [{"element": "N", "count": 4, "mean_charge": -2.04, "in_the_perfect_crystal": -2.41}]}, "−1": {"guest": 1.6, "atom_that_it_replaces": 3.21, "nearest_neighbours": [{"element": "N", "count": 4, "mean_charge": -2.2, "in_the_perfect_crystal": -2.41}]}, "−2": {"guest": 1.26, "atom_that_it_replaces": 3.21, "nearest_neighbours": [{"element": "N", "count": 4, "mean_charge": -2.29, "in_the_perfect_crystal": -2.41}]}}}, "second_code": {"method": "Our DFT code repeated the stable states in r²SCAN as single points on VASP's structures and spins, with its own PAW files and its own energies of the elements. It then searched each for a lower electronic state, with the spin free and the atoms held. The structures, the band edges, any change in a larger supercell and any hydrogen-like estimate are taken from the first calculation, so those aren't checked.", "levels_above_valence_band": {"(+2/+1)": {"VASP_eV": 0.05, "dft_eV": 0.06, "difference_as_percent_of_the_gap": 0.2}, "(+1/0)": {"VASP_eV": 0.73, "dft_eV": 0.76, "difference_as_percent_of_the_gap": 0.6}, "(0/−1)": {"VASP_eV": 1.68, "dft_eV": 1.71, "difference_as_percent_of_the_gap": 0.4}, "(−1/−2)": {"VASP_eV": 4.33, "dft_eV": 4.32, "difference_as_percent_of_the_gap": -0.2}}, "formation_energy_from_the_elements_in_mid_gap": {"VASP_eV": 3.5, "dft_eV": 3.42, "difference_as_percent": -2.3}, "search_by_charge": {"+2": "It found no state more than 0.05 eV lower.", "+1": "It found no state more than 0.05 eV lower.", "0": "It found no state more than 0.05 eV lower.", "−1": "It found no state more than 0.05 eV lower.", "−2": "It found no state more than 0.05 eV lower."}}}, "HSE06": {"method": {"name": "HSE06 supercell at one k-point, with the atoms relaxed from where r²SCAN left them after a search in PBEsol, and also from where the other hybrid did, and corrected for its size", "program": "Our DFT code, after the semilocal runs in VASP 6.6.1, with our own scripts for the search, the relaxations and the size correction", "known_error": "As it's run here, against 45 measured levels of 3d metals on a site (19 in Si or Ge), this method was 0.18 eV off on average, or 16% of the gap (101% at worst), where guessing mid-gap is 24% off. Any that it didn't find in the gap (7) count as at its edge. That missed our pass mark, since it often mistook the change from one guest to another. As it's run here, 30 levels of 3d metals were 0.18 eV from measured ones on average, or 21% of their mean depth. Any that it didn't find in the gap (5) count as at its edge. The tests of the method as it's run here weren't blind: the calculation, and our rules for which values count, were refined after results on those cases had been seen, though nothing was fitted to them."}, "values": {"host_band_gap_eV": 6.13, "stable_charges": [1, 0, -1, -2], "transition_levels": [{"charges": "+1/0", "above_valence_band_eV": 0.08, "below_conduction_band_eV": 6.06}, {"charges": "0/-1", "above_valence_band_eV": 1.09, "below_conduction_band_eV": 5.04}, {"charges": "-1/-2", "above_valence_band_eV": 3.98, "below_conduction_band_eV": 2.15}], "capture_of_a_carrier": {"charge_before": -2, "captures": "hole", "zero_phonon_line_eV": 3.98, "relaxation_energy_eV": 0.64, "mean_phonon_energy_meV": 110, "huang_rhys_factor": 5.8, "classical_barrier_to_nonradiative_capture_eV": 4.38, "emission_peak_if_radiative_eV": 3.34, "emission_width_at_300_K_eV": 0.63}, "further_charges_may_be_stable": true}}, "DD-RSH-CAM": {"method": {"name": "DD-RSH-CAM supercell at one k-point, with the atoms relaxed from where r²SCAN left them after a search in PBEsol, and corrected for its size", "program": "Our DFT code, after the semilocal runs in VASP 6.6.1, with our own scripts for the search, the relaxations and the size correction", "known_error": "As it's run here, against 42 measured levels of 3d metals on a site (19 in Si or Ge), this method was 0.23 eV off on average, or 19% of the gap (89% at worst), where guessing mid-gap is 24% off. Any that it didn't find in the gap (7) count as at its edge. That missed our pass mark, since it often mistook the change from one guest to another. It gave no value for 3 more. As it's run here, 27 levels of 3d metals were 0.44 eV from measured ones on average, or 51% of their mean depth. We count that as a miss. Any that it didn't find in the gap (7) count as at its edge. It gave no value for 3 more, which may be the harder ones. The tests of the method as it's run here weren't blind: the calculation, and our rules for which values count, were refined after results on those cases had been seen, though nothing was fitted to them."}, "values": {"host_band_gap_eV": 7.26, "stable_charges": [1, 0, -1, -2], "further_charges_may_be_stable": true, "transition_levels": [{"charges": "+1/0", "above_valence_band_eV": 0.53, "below_conduction_band_eV": 6.73}, {"charges": "0/-1", "above_valence_band_eV": 1.35, "below_conduction_band_eV": 5.91}, {"charges": "-1/-2", "above_valence_band_eV": 4.96, "below_conduction_band_eV": 2.3}], "capture_of_a_carrier": {"charge_before": -2, "captures": "hole", "zero_phonon_line_eV": 4.96, "relaxation_energy_eV": 0.73, "mean_phonon_energy_meV": 109, "huang_rhys_factor": 6.7, "classical_barrier_to_nonradiative_capture_eV": 6.15, "emission_peak_if_radiative_eV": 4.23, "emission_width_at_300_K_eV": 0.67}}}}, "agreement": "The functionals r²SCAN, HSE06 and DD-RSH-CAM agree that this defect can turn positive (a donor level) or negative (an acceptor level), but not on its charges: in r²SCAN it is stable at a charge of +2, +1, 0, −1 and −2; in HSE06 and DD-RSH-CAM at +1, 0, −1 and −2. A level counts here however deep it is, and needn't dope the crystal. In DD-RSH-CAM a state at a disputed charge isn't counted, so that difference may not be real. Further charges may be stable in each. Of the levels that can be compared, (+1/0) differs most: r²SCAN, HSE06 and DD-RSH-CAM put it 12%, 1% and 7% of the way up their gaps, and differ by 11% of the gap. These results aren't independent: the hybrids start from r²SCAN's structures and spins, or from each other's, and try no other charge, and r²SCAN takes HSE06's band edges.", "formation_energy_from_the_elements_in_mid_gap": {"about": "The guest comes from its element at 0 K, and any atom that it replaces returns to its own, so no compound limits their chemical potentials. The Fermi level is in the middle of HSE06's gap, and each method has its own lowest charge there. The elements have r²SCAN's structures and magnetic orders in each method, but for weak moments and moves worth under 0.05 eV, and any change that r²SCAN found in a larger supercell is added in each. Unless it's noted otherwise, the r²SCAN and rev-vdW-DF2 values are VASP's, shifted by our DFT code's difference from it on single points in r²SCAN. The HSE06 value comes from the same code and supercells as its levels, with no dispersion forces. The rev-vdW-DF2 value comes from single points in VASP on r²SCAN's structures and spins, at each charge within 0.5 eV of the lowest in r²SCAN. HSE06's and rev-vdW-DF2's formation energies haven't been checked against measurements. HSE06's value rests on elemental Fe, and a hybrid is poorly suited to a magnetic metal.", "r²SCAN": {"program": "VASP, shifted towards our DFT code", "charge": -1, "energy_eV": 3.42}, "HSE06": {"program": "our DFT code", "charge": -1, "energy_eV": 2.85, "by_charge_with_fermi_level_at_valence_band_top_eV": {"+1": 4.76, "0": 4.83, "−1": 5.92, "−2": 9.9}}, "rev-vdW-DF2": {"program": "VASP, shifted towards our DFT code", "charge": -1, "energy_eV": 3.85}, "agreement": {"on_the_sign": "they agree", "spread_eV": 1.0, "spread_as_percent_of_the_mean_size": 30}}, "explaining_quantities": {"about": "These are for the first supercell, and the charges that came out stable, except those whose energy is only an estimate. Each functional relaxes from the last one's structure, and stops once it's predicted to gain under 8 meV more (16 in r²SCAN, after its first step), so distances may be a few hundredths of an Å off its own minimum, or still the last one's. One k-point can split bonds that should be equal, by as much as 6% for a soft centre in a narrow gap, and so a splitting of that size doesn't show a real distortion. A guest's move off its site may be false too. Orbitals are Kohn–Sham ones at the supercell's one k-point, which misses the band edges, and count from that functional's own valence-band top with no correction for the cell's charge, so they aren't transition levels. The nearest atoms needn't all be bonded.", "host_band_edges_on_r²SCAN's_structure_with_the_mean_potentials_aligned": {"r²SCAN": {"valence_band_top_eV": 0.0, "conduction_band_bottom_eV": 5.33}, "HSE06": {"valence_band_top_eV": -0.71, "conduction_band_bottom_eV": 5.42}}, "host_static_permittivity_in_r²SCAN_principal_values": [7.6, 7.8, 7.8], "r²SCAN": {"moments_and_shares": "within VASP's atomic spheres", "nearest_atoms_of_the_replaced_atom_Å": {"N": [1.73, 1.74, 1.74, 1.75]}, "by_charge": {"+2": {"nearest_atoms_Å": {"N": [1.76, 1.78, 1.78, 1.81]}, "guest_off_its_site_Å": 0.14, "largest_move_of_a_host_atom_Å": 0.14, "the_cell's_moment_μB": 2, "moment_on_the_guest_μB": 1.41, "highest_filled_orbital": {"eV": -0.22, "percent_on_the_guest": 14}, "lowest_empty_orbital": {"eV": 0.03, "percent_on_the_guest": 58}}, "+1": {"is_settled": false, "nearest_atoms_Å": {"N": [1.78, 1.81, 1.83, 1.85]}, "guest_off_its_site_Å": 0.09, "largest_move_of_a_host_atom_Å": 0.12, "the_cell's_moment_μB": 3, "moment_on_the_guest_μB": 2.58, "highest_filled_orbital": {"eV": -0.13, "percent_on_the_guest": 11}, "lowest_empty_orbital": {"eV": 0.4, "percent_on_the_guest": 46}}, "0": {"nearest_atoms_Å": {"N": [1.83, 1.85, 1.86, 1.9]}, "guest_off_its_site_Å": 0.05, "largest_move_of_a_host_atom_Å": 0.17, "the_cell's_moment_μB": 4, "moment_on_the_guest_μB": 3.3, "highest_filled_orbital": {"eV": 0.18, "percent_on_the_guest": 37}, "lowest_empty_orbital": {"eV": 0.83, "percent_on_the_guest": 45}}, "-1": {"nearest_atoms_Å": {"N": [1.89, 1.91, 1.92, 1.92]}, "guest_off_its_site_Å": 0.06, "largest_move_of_a_host_atom_Å": 0.21, "the_cell's_moment_μB": 5, "moment_on_the_guest_μB": 3.91, "highest_filled_orbital": {"eV": 0.76, "percent_on_the_guest": 39}, "lowest_empty_orbital": {"eV": 2.66, "percent_on_the_guest": 91}}, "-2": {"nearest_atoms_Å": {"N": [1.93, 1.96, 1.97, 1.98]}, "guest_off_its_site_Å": 0.08, "largest_move_of_a_host_atom_Å": 0.29, "the_cell's_moment_μB": 4, "moment_on_the_guest_μB": 3.43, "highest_filled_orbital": {"eV": 3.44, "percent_on_the_guest": 92}, "lowest_empty_orbital": {"eV": 4.48, "percent_on_the_guest": 93}}}}, "HSE06": {"moments_and_shares": "Hirshfeld's and Voronoi's, in our DFT code", "nearest_atoms_of_the_replaced_atom_Å": {"N": [1.73, 1.74, 1.74, 1.75]}, "by_charge": {"+1": {"nearest_atoms_Å": {"N": [1.76, 1.8, 1.83, 1.84]}, "guest_off_its_site_Å": 0.09, "largest_move_of_a_host_atom_Å": 0.12, "the_cell's_moment_μB": 3, "moment_on_the_guest_μB": 2.85, "highest_filled_orbital": {"eV": -0.15, "percent_on_the_guest": 0}, "lowest_empty_orbital": {"eV": 0.93, "percent_on_the_guest": 28}}, "0": {"nearest_atoms_Å": {"N": [1.83, 1.85, 1.85, 1.89]}, "guest_off_its_site_Å": 0.06, "largest_move_of_a_host_atom_Å": 0.17, "the_cell's_moment_μB": 4, "moment_on_the_guest_μB": 3.5, "highest_filled_orbital": {"eV": -0.06, "percent_on_the_guest": 4}, "lowest_empty_orbital": {"eV": 1.47, "percent_on_the_guest": 28}}, "-1": {"nearest_atoms_Å": {"N": [1.88, 1.9, 1.91, 1.91]}, "guest_off_its_site_Å": 0.06, "largest_move_of_a_host_atom_Å": 0.21, "the_cell's_moment_μB": 5, "moment_on_the_guest_μB": 4.03, "highest_filled_orbital": {"eV": 0.42, "percent_on_the_guest": 18}, "lowest_empty_orbital": {"eV": 4.17, "percent_on_the_guest": 79}}, "-2": {"nearest_atoms_Å": {"N": [1.93, 1.95, 1.98, 1.99]}, "guest_off_its_site_Å": 0.08, "largest_move_of_a_host_atom_Å": 0.28, "the_cell's_moment_μB": 4, "moment_on_the_guest_μB": 3.49, "highest_filled_orbital": {"eV": 2.62, "percent_on_the_guest": 81}, "lowest_empty_orbital": {"eV": 6.29, "percent_on_the_guest": 54}}}}, "DD-RSH-CAM": {"moments_and_shares": "Hirshfeld's and Voronoi's, in our DFT code", "nearest_atoms_of_the_replaced_atom_Å": {"N": [1.73, 1.74, 1.74, 1.75]}, "by_charge": {"+2": {"is_settled": false, "nearest_atoms_Å": {"N": [1.87, 1.89, 1.92, 1.93]}, "guest_off_its_site_Å": 0.08, "largest_move_of_a_host_atom_Å": 0.24, "the_cell's_moment_μB": 2, "moment_on_the_guest_μB": 4.19, "highest_filled_orbital": {"eV": -0.29, "percent_on_the_guest": 1}, "lowest_empty_orbital": {"eV": 2.25, "percent_on_the_guest": 1}}, "+1": {"nearest_atoms_Å": {"N": [1.88, 1.88, 1.93, 1.94]}, "guest_off_its_site_Å": 0.08, "largest_move_of_a_host_atom_Å": 0.24, "the_cell's_moment_μB": 3, "moment_on_the_guest_μB": 4.19, "highest_filled_orbital": {"eV": -0.13, "percent_on_the_guest": 0}, "lowest_empty_orbital": {"eV": 2.23, "percent_on_the_guest": 3}}, "0": {"nearest_atoms_Å": {"N": [1.87, 1.9, 1.9, 1.95]}, "guest_off_its_site_Å": 0.1, "largest_move_of_a_host_atom_Å": 0.22, "the_cell's_moment_μB": 4, "moment_on_the_guest_μB": 4.23, "highest_filled_orbital": {"eV": -0.07, "percent_on_the_guest": 0}, "lowest_empty_orbital": {"eV": 2.58, "percent_on_the_guest": 4}}, "-1": {"nearest_atoms_Å": {"N": [1.89, 1.9, 1.92, 1.93]}, "guest_off_its_site_Å": 0.07, "largest_move_of_a_host_atom_Å": 0.22, "the_cell's_moment_μB": 5, "moment_on_the_guest_μB": 4.28, "highest_filled_orbital": {"eV": 0.08, "percent_on_the_guest": 6}, "lowest_empty_orbital": {"eV": 6.38, "percent_on_the_guest": 71}}, "-2": {"nearest_atoms_Å": {"N": [1.95, 1.97, 2.0, 2.01]}, "guest_off_its_site_Å": 0.09, "largest_move_of_a_host_atom_Å": 0.31, "the_cell's_moment_μB": 4, "moment_on_the_guest_μB": 3.64, "highest_filled_orbital": {"eV": 2.04, "percent_on_the_guest": 78}, "lowest_empty_orbital": {"eV": 7.62, "percent_on_the_guest": 1}}}}}, "structure": {"host": {"relaxed_in": "r²SCAN", "relaxed_by": "our DFT code", "cell": {"a": 7.753, "c": 5.62}, "sites": [["Si", "6c", 0.082, 0.5124, 0], ["Si", "6c", 0.0863, 0.8328, 0.2922], ["N", "2a", 0, 0, 0.2929], ["N", "2b", "1/3", "2/3", 0.9444], ["N", "6c", 0.0034, 0.6852, 0.0387], ["N", "6c", 0.0456, 0.3902, 0.2727]], "starting_structure": "a calculated one from the Materials Project"}, "defect_in_r²SCAN": {"supercell_vectors_Å": [[3.876, -6.714, 5.62], [-7.753, 0.0, 5.62], [-3.876, -6.714, -5.62]], "the_16_nearest_atoms_from_the_guest_by_charge_Å": {"+2": [["N", 1.26, 1.19, -0.3], ["N", 0.05, -0.76, 1.6], ["N", -0.49, -1.1, -1.32], ["N", -1.34, 1.19, 0.22], ["N", 2.3, -1.2, 0.19], ["Si", 1.55, -1.7, 1.67], ["Si", 2.84, 0.45, 0.02], ["Si", 0.99, 2.9, 0.03], ["Si", -2.33, 1.61, -1.19], ["Si", -1.32, 2.21, 1.69], ["Si", -1.1, -0.47, -2.86], ["Si", -0.41, -2.86, -1.15], ["Si", -1.14, -0.49, 2.88], ["N", -1.43, 1.2, -2.6], ["N", 0.2, 3.04, 1.55], ["N", -1.45, 1.2, 3.05]], "+1, not settled": [["N", 1.31, 1.17, -0.27], ["N", -0.42, -1.19, -1.29], ["N", -1.32, 1.25, 0.25], ["N", 0.09, -0.87, 1.62], ["N", 2.41, -1.26, 0.23], ["Si", 1.59, -1.75, 1.68], ["Si", 2.88, 0.4, 0.04], ["Si", -2.29, 1.6, -1.16], ["Si", -1.04, -0.53, -2.81], ["Si", 1.04, 2.86, 0.06], ["Si", -1.28, 2.2, 1.71], ["Si", -1.07, -0.54, 2.87], ["N", -1.38, 1.15, -2.56], ["Si", -0.36, -2.92, -1.13], ["N", 0.24, 3.02, 1.58], ["N", -1.4, 1.16, 3.06]], "0": [["N", 1.38, 1.16, -0.35], ["N", -1.32, 1.27, 0.25], ["N", -0.34, -1.21, -1.37], ["N", 0.15, -0.87, 1.68], ["N", 2.48, -1.27, 0.25], ["Si", 1.62, -1.73, 1.7], ["Si", 2.9, 0.4, 0.03], ["Si", -2.24, 1.61, -1.15], ["Si", 1.08, 2.81, 0.04], ["Si", -0.99, -0.54, -2.82], ["Si", -1.24, 2.19, 1.7], ["Si", -1.0, -0.53, 2.89], ["N", -1.34, 1.15, -2.57], ["Si", -0.31, -2.9, -1.16], ["N", 0.28, 3.0, 1.58], ["N", -1.35, 1.17, 3.07]], "-1": [["N", -0.33, -1.21, -1.42], ["N", -1.38, 1.29, 0.25], ["N", 1.46, 1.18, -0.36], ["N", 0.21, -0.85, 1.71], ["N", 2.55, -1.25, 0.24], ["Si", 1.67, -1.7, 1.68], ["Si", 2.93, 0.44, 0.01], ["Si", -2.22, 1.64, -1.15], ["Si", 1.15, 2.79, 0.02], ["Si", -1.22, 2.22, 1.66], ["Si", -0.96, -0.52, -2.83], ["Si", -0.95, -0.5, 2.87], ["Si", -0.29, -2.87, -1.2], ["N", -1.33, 1.17, -2.58], ["N", 0.31, 3.02, 1.54], ["N", -1.31, 1.2, 3.05]], "-2": [["N", -0.31, -1.25, -1.45], ["N", 1.49, 1.22, -0.38], ["N", -1.41, 1.35, 0.29], ["N", 0.2, -0.89, 1.76], ["N", 2.57, -1.25, 0.28], ["Si", 1.65, -1.68, 1.71], ["Si", 2.91, 0.45, 0.03], ["Si", -2.21, 1.65, -1.11], ["Si", -0.96, -0.52, -2.79], ["Si", 1.15, 2.79, 0.04], ["Si", -1.22, 2.23, 1.68], ["Si", -0.94, -0.49, 2.88], ["Si", -0.29, -2.87, -1.19], ["N", -1.34, 1.17, -2.56], ["N", 0.31, 3.05, 1.57], ["N", -1.31, 1.22, 3.08]]}}}, "notes": {"on all the methods": ["Charges from +2 to −4 were calculated, in a supercell of 84 atoms whose images lie 9.6 Å apart. There, at one mean-value k-point, away from Γ, VASP relaxed 168 defect structures with PBEsol, and then, with r²SCAN, the best at each charge that the defect held. A relaxation stops, often at its first step in the second functional, once it is predicted to gain under 4 meV more in the first or 8 meV in the second (16 after its first step), and that gain is counted. One that runs out of steps may have up to 50 meV left. The size correction (after Kumagai and Oba) uses a static permittivity of 7.6 to 7.8 by axis. Of the structures in PBEsol, 44 began from random distortions on the reported site, at charges of +2, +1, 0, −1, −2, −3 and −4. Where PBEsol left other forms near the best there, the lowest few were relaxed in r²SCAN too. Last, six in PBEsol began from the best structure of a nearby charge. That stage found no clearly lower state that is counted. Each of two sites of Si had its own search through the charges. The numbers here are for the site Si1, on which the defect costs least in r²SCAN, to within 0.05 eV, at a charge of 0.", "With r²SCAN, VASP also ran the states that are stable or nearly so in a larger supercell, of 168 atoms whose images lie 13.4 Å apart, but at a charge of +2, a carrier that was held in the first cell didn't stay localised there by our test, which can be too strict. So they all keep the first cell's energies, of which that state's is less sure than usual.", "The levels on the other site are only for information, and are from r²SCAN's energies, counted from HSE06's valence-band top. On Si2 it costs 0.01 eV less in mid-gap, and has (+2/+1) at 0.06 eV; (+1/0) at 0.69 eV; (0/−1) at 1.37 eV; (−1/−2) at 4.31 eV.", "The search was cut short on the side of more negative charges, so one that isn't counted may be stable near the conduction band.", "Only the nearest neighbours are listed, so longer bonds may be left out.", "An element's sites are numbered in the order in which the structure lists them.", "Every value leaves out spin–orbit coupling, which in r²SCAN hardly changes the host's gap.", "The host was relaxed with its symmetry kept. On a coarser k-mesh that both codes took, VASP's gap with the supercell's PAW files differs from our DFT code's in HSE06 by +0.006 eV (+0.1%), and in DD-RSH-CAM by +0.043 eV (+0.6%). The conduction-band bottom is set by our DFT code's gap, so depths below it from VASP's cells would change by as much against VASP's own.", "DD-RSH-CAM's share of exact exchange comes from the electronic permittivity in r²SCAN, and wasn't made self-consistent. Fitted to the screening in the random-phase approximation on r²SCAN's bands, its inverse range is 1.46 Å⁻¹.", "The search can still miss a lower structure. In 91 settled defects of a random sample, twelve further random starting structures at each charge that they held lowered the least energy at some Fermi level by over 0.1 eV in 11, in r²SCAN's first supercell. The median of those falls was 0.4 eV (17% of the gap), and the largest 1.9 eV. Counting unstable charges too, 27 of 424 states fell by over 0.1 eV. This record's values include no such further random structures.", "To scale any error here, 0.1 eV is 1.6% of this crystal's gap in HSE06. The tests and other runs of ours that the methods' notes cite mostly used earlier builds of the programs."], "on r²SCAN": ["Aligned by the mean electrostatic potential, HSE06's valence-band top lies 0.71 eV below r²SCAN's, and its conduction-band bottom 0.09 eV above r²SCAN's, whose gap is 5.33 eV with the supercell's settings. Unless it is said below, a deep level stays put while those edges move, so its depth changes by that edge's shift.", "At a charge of −2, with four unpaired electrons and 93% of the atoms' spin on one Fe, it has 4 N at 1.93 to 1.98 Å, where Si had 4 N at 1.74 Å. At a charge of −1, with five unpaired electrons and 86% of the atoms' spin on one Fe, it has 4 N at 1.89 to 1.92 Å, where Si had 4 N at 1.74 Å. At a charge of 0, with four unpaired electrons and 87% of the atoms' spin on one Fe, it has 4 N at 1.83 to 1.90 Å, where Si had 4 N at 1.74 Å. At a charge of +1, with three unpaired electrons and 84% of the atoms' spin on one Fe, it has 4 N at 1.78 to 1.85 Å, where Si had 4 N at 1.74 Å. At a charge of +2, with two unpaired electrons and 70% of the atoms' spin on one Fe, it has 4 N at 1.76 to 1.81 Å, where Si had 4 N at 1.74 Å.", "At a charge of −2 the defect can capture a hole from the valence-band top, which frees 4.33 eV. The atoms then move, by 0.7 amu^½ Å in mass-weighted distance, and give 0.59 eV to phonons, so the emission peaks at 3.74 eV. Of that relaxation, 0.25 eV is the correction for the cell's size, mostly for the ions' polarisation beyond it. The motion and its forces are only those within the cell. By the forces that set off that motion, the phonons' mean energy is 109 meV, and so the Huang–Rhys factor is 5.4. That makes the band 0.60 eV wide at half its height in the cold, and 0.61 eV at 300 K. The two states' parabolas cross 5.9 eV up, which is the classical barrier to capture without light. Any error in HSE06's gap passes into these energies. Stiff modes rule the phonons' mean energy, so the Huang–Rhys factor is a lower bound. This isn't the light of a transition within Fe's own d or f shells, which wasn't calculated. The hole is taken from its band's edge, though by this method it first traps itself in this crystal, by perhaps 0.29 eV, which would lower the zero-phonon line by as much. In our tests of an earlier version of this method in GaN, emission peaks were 0.15 to 0.9 eV too low, or 4 to 26% of its gap.", "Where Fe has a partly filled d or f shell, its levels are less sure, since r²SCAN misplaces such a shell. The spin isn't settled, since with one unpaired electron the charge of +1 lies only about 0.02 eV higher than with three. That near the valence-band top, and at so high a charge, (+2/+1) may not lie in the gap at all, given the error of the correction for the cell's size.", "N₂ is taken as no richer than at 1000 K and 1 bar, and all else is at 0 K. With the Fermi level less than 1.52 eV below the conduction-band bottom its energy is below zero, so it would form until it had pushed the Fermi level back.", "The size correction reaches 4.1 eV, so the energy at a charge of −3 and −4 is less sure. The level (+2/+1) lies inside r²SCAN's own valence band, and would leave the gap if it moved with that edge to HSE06's. By this method, the last hole at a charge of +2 is bound hardly more deeply, if at all, than one that traps itself in the perfect crystal, which gains perhaps 0.29 eV with its self-interaction avoided. So it may belong or pass to the host, and that charge may not be stable. HSE06 often makes so wide a gap too narrow, by a few tenths of an eV or, in the widest, by over 2 eV, so levels may lie further from one edge or both than is given, and one just inside the true gap may be missed. The edges' error also passes into the formation energies of charged states, and of those with a shallow or localised carrier.", "The chemical potentials rest on energies at 0 K in r²SCAN, by our DFT code, of the elements, the host and any competing phases, each relaxed within its symmetry and searched for lower magnetic states in small cells. Those phases were picked from lists of known and predicted crystals by earlier calculations and learned potentials' estimates, so one may have been missed. Unmeasured cells that seem to be only the host with a little of the guest weren't counted."], "on HSE06": ["Our DFT code then relaxed the perfect cell and eleven of the defect's structures in HSE06, on the same lattice. The perfect cell's atoms moved by up to 0.01 Å, which gained 0.01 eV, and the defect's structures were given the same moves beforehand. The valence-band top and the gap of 6.13 eV are HSE06's by our DFT code for the crystal's own cell, whose atoms were relaxed likewise, but on a k-mesh and with its symmetry kept. That hardly changed the gap.", "At each structure's end our DFT code searched for a lower electronic state, with the net spin free. The atoms were held in that search, so it can miss a state that is lower only once they have moved. For the states that count it found none more than 0.03 eV lower.", "At a charge of +2 the defect was also relaxed from the structure and spin that it has in DD-RSH-CAM, which gave no clearly lower state that it holds tightly. At a charge of +1 the defect was also relaxed from the structure and spin that it has in DD-RSH-CAM, which gave no clearly lower state that it holds tightly.", "As the Fermi level rises through the gap, the defect's charge goes from +1 to 0, then −1, then −2. (+1/0) lies 0.08 eV above the valence-band top and 6.06 eV below the conduction-band bottom. (0/−1) lies 1.09 eV above the valence-band top and 5.04 eV below the conduction-band bottom. (−1/−2) lies 3.98 eV above the valence-band top and 2.15 eV below the conduction-band bottom.", "Counting from the valence-band top, the study from r²SCAN's energies, in the same gap, has (+2/+1) at 0.05 eV; (+1/0) at 0.73 eV; (0/−1) at 1.68 eV; (−1/−2) at 4.33 eV.", "At a charge of −2, with four unpaired electrons and 87% of the atoms' spin on one Fe, it has 4 N at 1.93 to 1.99 Å, where Si had 4 N at 1.74 Å. At a charge of −1, with five unpaired electrons and 81% of the atoms' spin on one Fe, it has 4 N at 1.88 to 1.91 Å, where Si had 4 N at 1.74 Å. At a charge of 0, with four unpaired electrons and 83% of the atoms' spin on one Fe, it has 4 N at 1.83 to 1.89 Å, where Si had 4 N at 1.74 Å. At a charge of +1, with three unpaired electrons and 81% of the atoms' spin on one Fe, it has 4 N at 1.76 to 1.84 Å, where Si had 4 N at 1.74 Å.", "The defect's own relaxation in HSE06 gained 0.06 eV at +2, 0.01 eV at +1, 0.01 eV at 0, 0.01 eV at −1, 0.00 eV at −2, 0.03 eV at −3 and 0.05 eV at −4.", "At a charge of −2 the defect can capture a hole from the valence-band top, which frees 3.98 eV. The atoms then move, by 0.7 amu^½ Å in mass-weighted distance, and give 0.64 eV to phonons, so the emission peaks at 3.34 eV. Of that relaxation, 0.25 eV is the correction for the cell's size, mostly for the ions' polarisation beyond it. The motion and its forces are only those within the cell. By the forces that set off that motion, the phonons' mean energy is 110 meV, and so the Huang–Rhys factor is 5.8. That makes the band 0.62 eV wide at half its height in the cold, and 0.63 eV at 300 K. The two states' parabolas cross 4.4 eV up, which is the classical barrier to capture without light. Any error in HSE06's gap passes into these energies. Stiff modes rule the phonons' mean energy, so the Huang–Rhys factor is a lower bound. This isn't the light of a transition within Fe's own d or f shells, which wasn't calculated. This hybrid's light, as it's calculated here, wasn't checked against measurement.", "Where Fe has a partly filled d or f shell, its levels are less sure, since its starting structures and spins come from semilocal functionals, and a hybrid too can misplace such a shell.", "The level (+1/0) lies so near the valence-band top that the charge +1 may not be stable. HSE06 often makes so wide a gap too narrow, by a few tenths of an eV or, in the widest, by over 2 eV, so levels may lie further from one edge or both than is given, and one just inside the true gap may be missed."], "on DD-RSH-CAM": ["Our DFT code then relaxed the perfect cell and nine of the defect's structures in DD-RSH-CAM, on the same lattice. The perfect cell's atoms moved by up to 0.02 Å, which gained 0.04 eV, and the defect's structures were given the same moves beforehand. The valence-band top and the gap of 7.26 eV are DD-RSH-CAM's by our DFT code for the crystal's own cell, whose atoms were relaxed likewise, but on a k-mesh and with its symmetry kept. That widened the gap by 0.02 eV. DD-RSH-CAM's share of exact exchange falls from 100% at short range to 25% at long range, which is the inverse of the crystal's electronic permittivity, and is half way between at 0.3 Å.", "At a charge of +2 the last holes include some on the host's atoms, up to 4.5 Å from the guest. Their level of 0.33 eV is hardly deeper, if at all, than that of a hole in the perfect crystal, which we estimate at 0.53 eV. So that charge isn't counted. Whether a charge more positive than +1 is stable isn't known.", "At each structure's end our DFT code searched for a lower electronic state, with the net spin free. The atoms were held in that search, so it can miss a state that is lower only once they have moved. At a charge of +2 the state that counts is that search's, with two unpaired electrons, and lies 1.78 eV below the state with two unpaired electrons from which the search began, which is part of its gain on relaxing. At a charge of +1 the state that counts is that search's, with three unpaired electrons, and lies 1.77 eV below the state with one unpaired electron from which the search began, which is part of its gain on relaxing.", "As the Fermi level rises through the gap, the defect's charge seems to go from +2 to +1, then 0, then −1, then −2. (+2/+1) isn't settled, and came out 0.33 eV above the valence-band top and 6.93 eV below the conduction-band bottom. (+1/0) lies 0.53 eV above the valence-band top and 6.73 eV below the conduction-band bottom. (0/−1) lies 1.35 eV above the valence-band top and 5.91 eV below the conduction-band bottom. (−1/−2) lies 4.96 eV above the valence-band top and 2.30 eV below the conduction-band bottom.", "Counting from the valence-band top, the study from r²SCAN's energies, in HSE06's gap of 6.1 eV, has (+2/+1) at 0.05 eV; (+1/0) at 0.73 eV; (0/−1) at 1.68 eV; (−1/−2) at 4.33 eV. That puts (+2/+1) 6.09 eV, (+1/0) 5.40 eV, (0/−1) 4.45 eV and (−1/−2) 1.80 eV below HSE06's conduction-band bottom.", "At a charge of −2, with four unpaired electrons and 91% of the atoms' spin on one Fe, it has 4 N at 1.95 to 2.01 Å, where Si had 4 N at 1.74 Å. At a charge of −1, with five unpaired electrons and 86% of the atoms' spin on one Fe, it has 4 N at 1.89 to 1.93 Å, where Si had 4 N at 1.74 Å. At a charge of 0, with four unpaired electrons and 77% of the atoms' spin on one Fe, it has 4 N at 1.87 to 1.95 Å, where Si had 4 N at 1.74 Å. At a charge of +1, with three unpaired electrons and 68% of the atoms' spin on one Fe, it has 4 N at 1.88 to 1.94 Å, where Si had 4 N at 1.74 Å. At a charge of +2, with two unpaired electrons and 59% of the atoms' spin on one Fe, it has 4 N at 1.87 to 1.93 Å, where Si had 4 N at 1.74 Å.", "The defect's own relaxation in DD-RSH-CAM gained 2.75 eV at +2, 2.23 eV at +1, 0.29 eV at 0, 0.02 eV at −1, 0.03 eV at −2, 0.14 eV at −3 and 0.21 eV at −4.", "At a charge of −2 the defect can capture a hole from the valence-band top, which frees 4.96 eV. The atoms then move, by 0.8 amu^½ Å in mass-weighted distance, and give 0.73 eV to phonons, so the emission peaks at 4.23 eV. Of that relaxation, 0.26 eV is the correction for the cell's size, mostly for the ions' polarisation beyond it. The motion and its forces are only those within the cell. By the forces that set off that motion, the phonons' mean energy is 109 meV, and so the Huang–Rhys factor is 6.7. That makes the band 0.66 eV wide at half its height in the cold, and 0.67 eV at 300 K. The two states' parabolas cross 6.1 eV up, which is the classical barrier to capture without light. Any error in DD-RSH-CAM's gap passes into these energies. Stiff modes rule the phonons' mean energy, so the Huang–Rhys factor is a lower bound. This isn't the light of a transition within Fe's own d or f shells, which wasn't calculated. This hybrid's light, as it's calculated here, wasn't checked against measurement.", "Where Fe has a partly filled d or f shell, its levels are less sure, since its starting structures and spins come from semilocal functionals, and a hybrid too can misplace such a shell.", "The search can miss holes that are trapped on separate anions, and the hybrid was given a further start for them only where its notes say so, on one choice of atoms. So a state with several holes may lie lower than any here, by some tenths of an eV or more, which would move or add levels on the valence band's side."]}, "run_times": ["HSE06 single point, with a search for lower states, in our DFT code, 2 runs (84 atoms): 182 to 274 s each on 8 vCPUs (AMD EPYC, Intel Xeon).", "HSE06 relaxation, with a search for lower states, in our DFT code, 12 runs (84 atoms): 106 to 1,148 s each on 8 vCPUs (AMD EPYC, Intel Xeon).", "HSE06 band edges of the host in our DFT code (28 atoms): 16 s on 16 vCPUs (AMD EPYC).", "HSE06 relaxation of the host's own cell in our DFT code (28 atoms): 45 s on 8 vCPUs (AMD EPYC).", "HSE06 band edges of the host in our DFT code (28 atoms): 135 s on 8 vCPUs (Intel Xeon).", "DD-RSH-CAM single point, with a search for lower states, in our DFT code, 2 runs (84 atoms): 237 to 713 s each on 8 vCPUs (AMD EPYC, Intel Xeon).", "DD-RSH-CAM relaxation, with a search for lower states, in our DFT code, 10 runs (84 atoms): 117 to 11,895 s each on 8 vCPUs (AMD EPYC, Intel Xeon).", "DD-RSH-CAM band edges of the host in our DFT code (28 atoms): 34 s on 16 vCPUs (AMD EPYC).", "DD-RSH-CAM relaxation of the host's own cell in our DFT code (28 atoms): 90 s on 8 vCPUs (AMD EPYC).", "DD-RSH-CAM band edges of the host in our DFT code (28 atoms): 92 s on 8 vCPUs (AMD EPYC).", "HSE06 single point of a reference in our DFT code, 2 runs (1 to 2 atoms): 13 to 76 s each on 8 vCPUs (AMD EPYC).", "r²SCAN single point, with a search for lower states, in our DFT code, 6 runs (84 atoms): 33 to 180 s each on 8 vCPUs (AMD EPYC, Intel Xeon).", "r²SCAN single point of a reference in our DFT code, 2 runs (1 to 2 atoms): 3 to 4 s each on 8 vCPUs (AMD EPYC)."]}